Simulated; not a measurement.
{"formula": "CdGeAs2", "space_group": "I-42d", "property": "the elastic constants, and the bulk, shear and Young's moduli", "method": {"name": "small strains, starting from the crystal as relaxed in PBE", "program": "our DFT code", "run_in": "PBE", "as_run": ["Our DFT code strained the relaxed crystal, in PBE."], "in_general": "The cell is strained slightly along each independent direction, its atoms are relaxed, and the elastic constants are read from the stresses, in the ground state's own method and magnetic order. The moduli are Hill's means for a dense polycrystal at 0 K. They say how a perfect crystal gives at first, and nothing of when it yields or breaks. Our DFT code, VASP or ABINIT gives the forces and stresses, and our own scripts fit the constants to them. Outside our DFT code they also relax the atoms, and they correct VASP's stress for its cutoff."}, "notes": ["Our DFT code strained the relaxed crystal, in PBE."], "values": {"bulk_modulus_in_GPa": 52, "shear_modulus_in_GPa": 27, "Young's_modulus_in_GPa": 69}, "structure": {"cell": {"a": 6.05, "c": 11.48}, "sites": [["Cd", "4a", 0, 0, 0], ["Ge", "4b", 0, 0, 0.5], ["As", "8d", 0.2768, 0.25, 0.125]], "relaxed_in": "PBE", "starting_structure": "a calculated one from the Materials Project"}, "notes_on_the_results": {"notes": ["Elastic constants in GPa (atoms relaxed under strains of about 1%, x along a and y in the plane of a and b): C₁₁ = 79.2, C₁₂ = 39.6, C₁₃ = 41.0, C₃₃ = 71.0, C₄₄ = 36.5, C₆₆ = 34.7.", "A polycrystal, by Hill's mean: bulk modulus 52.5 GPa, shear modulus 27.1 GPa, Young's modulus 69.4 GPa, Poisson's ratio 0.28."]}, "run_times": {"this_calculation": ["Our DFT code, PBE relaxation in a fixed cell for the elastic constants, 4 runs (8 atoms, 11×11×11 k-mesh, 4 steps): 65 to 74 s each on 16 vCPUs, summing to 4.7 min."]}}